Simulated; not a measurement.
{"formula": "TiTaAl", "space_group": "P6_3/mmc", "property": "Raman spectrum", "method": {"name": "harmonic modes at Γ, from force constants by perturbation theory in r²SCAN", "program": "The DFT code, with our own scripts for the modes and their symmetries", "known_error": "In our tests on 8 metals, half of 23 measured Raman lines were met within 2.1%, but three were 13 to 15% off."}, "notes": ["The lines' areas aren't calculated.", "The k-points can move a metal's low modes far: in our tests a denser mesh raised one by half in one metal, and made a large imaginary one real in another.", "The values leave out spin–orbit coupling."], "caution": "Some of these results are doubtful; see the notes after them.", "values": {"lines_allowed_by_symmetry": 2, "strongest_line_cm-1": null, "strongest_line_percent_of_area": null, "strongest_line_efficiency_1e-9_per_cm_per_sr": null, "total_efficiency_1e-9_per_cm_per_sr": null, "lines": [{"frequency_cm-1": 185, "symmetry": "E2g", "kinetic_energy_and_motion": "Ti 72%, Al 28%"}, {"frequency_cm-1": 361, "symmetry": "E2g", "kinetic_energy_and_motion": "Al 72%, Ti 28%"}], "optical_modes_by_where_symmetry_allows_them": {"Raman": "2E2g", "infrared": "2A2u + 2E1u", "neither Raman nor infrared": "2B1g + B2u + E2u"}}, "structure": {"cell": {"a": 4.584, "c": 5.455}, "sites": [["Ti", "2c", "1/3", "2/3", 0.25], ["Ta", "2a", 0, 0, 0], ["Al", "2d", "1/3", "2/3", 0.75]], "relaxed_in": "r²SCAN", "starting_structure": "a guess, made by putting other elements into another crystal's structure, and relaxing or resizing it with learned potentials"}, "ground_state": {"method": "r²SCAN", "program": "dft", "energy_above_hull_meV_per_atom": 0, "magnetic_order": "none"}, "notes_on_the_results": {"notes": ["In r²SCAN the crystal has no gap, so any laser would be in resonance.", "A separate calculation of its harmonic spectrum, by frozen waves, found no imaginary mode at its own wavevectors."]}, "run_times": {"this_property": ["r²SCAN DFPT Γ-point phonons with their ground state (6 atoms, 1,089 k-points): 53 s on 16 vCPUs (AMD EPYC)."]}}